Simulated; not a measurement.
{"formula": "C14H10Cl4Fe2N8", "space_group": "P2_1/c", "property": "one free layer's structure and bands, and the energy to peel it off the crystal", "method": {"name": "r²SCAN+rVV10, with HSE06 for the gap that is marked so", "program": "dft", "known_error": "Layers with moments or a Hubbard U are all but untested against measurement, and in our tests of r²SCAN+rVV10 on others its exfoliation energies lay within the wide scatter of measurements for three crystals and 35% under the one measurement for a fourth, the gaps of 11 monolayers were on average a fifth narrower than tunnelling spectra give on a substrate (which itself narrows them), and the ionisation energies of three dichalcogenides were within 0.15 eV of the usual values on a substrate, so that with the narrow gaps their affinities came out 0.4 to 0.6 eV too large, while wide-gap BN's ionisation energy was 1.5 eV too small. Those tests were all without HSE06."}, "notes": ["X lies along the layer's a, and Y along its b.", "The layer's values leave out spin–orbit coupling.", "The free layer keeps the order of spins that it has within the crystal, and no other was tried.", "The shortest contact between the crystal's layers is H–H.", "The layer was relaxed with about 14 Å of vacuum between its images, keeping its symmetry, and wasn't tested for distortions or unstable vibrations. Its cell is converged to about 0.3% by its stress, with any steps made between relaxations in fixed cells.", "The space group and the ground state are the bulk crystal's, as are the sizes of the errors in the later notes, though their warnings about the method hold for the layer too.", "The remaining notes are on the crystal's structure and ground state.", "Without a U, the gap in r²SCAN+rVV10 of a compound with moments on an open d shell can be several times too narrow.", "r²SCAN+rVV10 can choose the wrong magnetic order, or give one to a crystal that really has none."], "caution": "Some of these results are doubtful; see the notes after them.", "values": {"exfoliation_energy_meV_per_Å2": 17.3, "exfoliation_energy_meV_per_atom": 13, "layer_band_gap_eV": 0.94, "layer_gap_is_direct": null, "layer_least_direct_gap_eV": 0.96, "layer_least_direct_gap_at": "Y", "layer_band_gap_hse06_eV": 2.75, "layer_ionisation_energy_eV": 3.48, "layer_electron_affinity_eV": 2.53, "layer_magnetic_order": "antiferromagnetic", "layer_thickness_between_outermost_nuclei_Å": 14.71, "layer_strain_when_freed_percent": {"least": 0.1, "greatest": 0.2}, "layer_spacing_in_the_crystal_Å": 14.33, "shortest_contact_between_layers_Å": 2.3}, "structure": {"free_layer": {"layer_group_in_its_standard_setting": "p2_1/b11", "cell": {"a": 6.553, "b": 9.059, "gamma": 90.0}, "columns": ["element", "x", "y", "height_Å", "moment_within_its_sphere_μB"], "atoms": [["Fe", 0.3281, 0.1621, -3.303, 3.44], ["Fe", 0.8281, 0.3379, -3.303, 3.44], ["Fe", 0.1719, 0.6621, 3.303, -3.44], ["Fe", 0.6719, 0.8379, 3.303, -3.44], ["C", 0.1841, 0.8259, -6.301, 0.0], ["C", 0.6841, 0.6741, -6.301, 0.0], ["C", 0.2101, 0.9589, -5.643, 0.0], ["C", 0.7101, 0.5411, -5.643, 0.0], ["C", 0.2048, 0.6946, -5.591, -0.01], ["C", 0.7048, 0.8054, -5.591, -0.01], ["C", 0.2519, 0.7008, -4.245, 0.0], ["C", 0.7519, 0.7992, -4.245, 0.0], ["C", 0.2794, 0.839, -3.66, -0.01], ["C", 0.7794, 0.661, -3.66, -0.01], ["C", 0.3435, 0.8561, -2.284, 0.0], ["C", 0.8435, 0.6439, -2.284, 0.0], ["C", 0.4577, 0.9535, -0.514, 0.0], ["C", 0.9577, 0.5465, -0.514, 0.0], ["C", 0.0423, 0.4535, 0.514, 0.0], ["C", 0.5423, 0.0465, 0.514, 0.0], ["C", 0.1565, 0.3561, 2.284, 0.0], ["C", 0.6565, 0.1439, 2.284, 0.0], ["C", 0.2206, 0.339, 3.66, 0.01], ["C", 0.7206, 0.161, 3.66, 0.01], ["C", 0.2481, 0.2008, 4.245, 0.0], ["C", 0.7481, 0.2992, 4.245, 0.0], ["C", 0.2952, 0.1946, 5.591, 0.01], ["C", 0.7952, 0.3054, 5.591, 0.01], ["C", 0.2899, 0.4589, 5.643, 0.0], ["C", 0.7899, 0.0411, 5.643, 0.0], ["C", 0.3159, 0.3259, 6.301, 0.0], ["C", 0.8159, 0.1741, 6.301, 0.0], ["N", 0.2578, 0.9661, -4.341, 0.03], ["N", 0.7578, 0.5339, -4.341, 0.03], ["N", 0.4106, 0.9878, -1.785, 0.02], ["N", 0.9106, 0.5122, -1.785, 0.02], ["N", 0.3465, 0.7461, -1.412, 0.0], ["N", 0.8465, 0.7539, -1.412, 0.0], ["N", 0.4166, 0.8105, -0.307, 0.0], ["N", 0.9166, 0.6895, -0.307, 0.0], ["N", 0.0834, 0.3105, 0.307, 0.0], ["N", 0.5834, 0.1895, 0.307, 0.0], ["N", 0.1535, 0.2461, 1.412, 0.0], ["N", 0.6535, 0.2539, 1.412, 0.0], ["N", 0.0894, 0.4878, 1.785, -0.02], ["N", 0.5894, 0.0122, 1.785, -0.02], ["N", 0.2422, 0.4661, 4.341, -0.03], ["N", 0.7422, 0.0339, 4.341, -0.03], ["H", 0.1463, 0.8258, -7.355, 0.0], ["H", 0.6463, 0.6742, -7.355, 0.0], ["H", 0.1928, 0.0642, -6.143, 0.0], ["H", 0.6928, 0.4358, -6.143, 0.0], ["H", 0.1848, 0.5881, -6.066, 0.0], ["H", 0.6848, 0.9119, -6.066, 0.0], ["H", 0.2722, 0.6015, -3.654, 0.0], ["H", 0.7722, 0.8985, -3.654, 0.0], ["H", 0.0555, 0.2489, -0.546, 0.0], ["H", 0.5555, 0.2511, -0.546, 0.0], ["H", 0.4445, 0.7489, 0.546, 0.0], ["H", 0.9445, 0.7511, 0.546, 0.0], ["H", 0.2278, 0.1015, 3.654, 0.0], ["H", 0.7278, 0.3985, 3.654, 0.0], ["H", 0.3152, 0.0881, 6.066, 0.0], ["H", 0.8152, 0.4119, 6.066, 0.0], ["H", 0.3072, 0.5642, 6.143, 0.0], ["H", 0.8072, 0.9358, 6.143, 0.0], ["H", 0.3537, 0.3258, 7.355, 0.0], ["H", 0.8537, 0.1741, 7.355, 0.0], ["Cl", 0.1353, 0.3187, -4.774, 0.11], ["Cl", 0.6353, 0.1813, -4.774, 0.11], ["Cl", 0.466, 0.3673, -2.104, 0.06], ["Cl", 0.966, 0.1327, -2.104, 0.06], ["Cl", 0.034, 0.8673, 2.104, -0.06], ["Cl", 0.534, 0.6327, 2.104, -0.06], ["Cl", 0.3647, 0.8187, 4.774, -0.11], ["Cl", 0.8647, 0.6813, 4.774, -0.11]], "relaxed_in": "r²SCAN+rVV10"}, "bulk_crystal": {"cell": {"a": 14.343, "b": 9.038, "c": 6.548, "beta": 92.65}, "sites": [["Fe", "4e", 0.231, 0.1603, 0.1915], ["C", "4e", 0.0357, 0.5469, 0.546], ["C", "4e", 0.1592, 0.6456, 0.6713], ["C", "4e", 0.2558, 0.6636, 0.7414], ["C", "4e", 0.2964, 0.6977, 0.2728], ["C", "4e", 0.3909, 0.691, 0.3241], ["C", "4e", 0.3957, 0.5449, 0.8132], ["C", "4e", 0.4418, 0.6782, 0.8429], ["N", "4e", 0.0206, 0.6896, 0.5881], ["N", "4e", 0.0977, 0.7451, 0.165], ["N", "4e", 0.1248, 0.5134, 0.5997], ["N", "4e", 0.3041, 0.5367, 0.7636], ["H", "4e", 0.0393, 0.2507, 0.9444], ["H", "4e", 0.2544, 0.5985, 0.2523], ["H", "4e", 0.424, 0.5843, 0.3487], ["H", "4e", 0.4315, 0.0605, 0.328], ["H", "4e", 0.4838, 0.1801, 0.6207], ["Cl", "4e", 0.1487, 0.1327, 0.5458], ["Cl", "4e", 0.3352, 0.1838, 0.8962]], "relaxed_in": "r²SCAN+rVV10", "starting_structure": "a measured one from the Crystallography Open Database"}}, "ground_state": {"method": "r²SCAN+rVV10", "program": "dft", "energy_above_hull_meV_per_atom": 189, "magnetic_order": "antiferromagnetic", "kind_of_order_is_decided_in_this_method": false}, "notes_on_the_results": {"notes": ["The layer's gap comes out indirect, with its valence top at Y and its conduction bottom at Γ, but by under 0.1 eV, too little for the method to settle.", "In HSE06, by the DFT code, at the same positions and without spin–orbit coupling, the layer's gap is 2.75 eV. The crystal's gap in HSE06 is 2.94 eV.", "The remaining notes are on the crystal's structure and ground state.", "The magnetic order is undecided, since the lowest states are too close to rank with confidence."]}, "run_times": {"this_property": ["r²SCAN+rVV10 single point, 8 runs (76 atoms, spin-polarised): from 60 s to 2.4 min (both of those: 20 k-points, cell with vacuum) on 16 vCPUs, summing to 12 min.", "r²SCAN+rVV10 relaxation in a fixed cell, 5 runs (76 atoms, spin-polarised): from 95 s (20 k-points, cell with vacuum, 7 steps) to 4.2 min (20 k-points, cell with vacuum, 16 steps) on 16 vCPUs, summing to 15 min.", "r²SCAN+rVV10 single point with band energies, 2 runs (76 atoms, 20 k-points, spin-polarised, cell with vacuum): 2.8 min (bands at 35 k-points) and 3.1 min (bands at 54 k-points) on 16 vCPUs (AMD EPYC).", "HSE06 single point with band energies, 2 runs (76 atoms, spin-polarised): 2.8 min (6 k-points, bands at 1 k-point, cell with vacuum) and 4.8 min (12 k-points, bands at 3 k-points) on 32 vCPUs (AMD EPYC).", "Together these used 13 vCPU-hours."]}}